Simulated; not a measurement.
{"formula": "Ni2Pt", "space_group": "Cm", "property": "relaxed structure and formation energy", "method": {"name": "r²SCAN", "program": "dft", "known_error": "On magnetic metals in our tests, it missed measured formation enthalpies by 0.08 eV per atom and volumes by 2% on average. Its competing phases and elements may have used any of our builds. Put on one zero, their energies agreed within 0.13 meV per atom in nine of ten, but about one magnetic run in fifty ended in another state."}, "notes": ["A learned potential took the relaxation's first steps, and DFT finished it. No distortion of lower symmetry was looked for, except any that an order of spins or orbitals brings, so the crystal may be unstable against one.", "The values with spin–orbit coupling rest on a further run, with no atom moved and the spins started along c. All the others leave it out.", "The hull is built from a list of measured and predicted phases of these elements, in the same method. Most of those were relaxed by a learned potential and then loosely by DFT, which in a few left the potential's cell as it was.", "In our tests the cohesive energies of 22 transition metals missed by 0.4 eV per atom on average, and a compound carries its elements' errors in proportion.", "The states at the Fermi level are averaged over about 0.1 eV.", "A label such as Ni1 counts that element's sites, in the structure's order.", "The formation energy is relative to ferromagnetic fcc Ni and fcc Pt.", "r²SCAN can give a metal moments that are too large, or that the real one lacks, and can choose the wrong order."], "structure": {"cell": {"a": 9.482, "b": 2.664, "c": 6.152, "beta": 104.88}, "sites": [["Ni", "2a", 0, 0, 0], ["Ni", "2a", 0.0587, 0, 0.6175], ["Ni", "2a", 0.3394, 0, 0.6717], ["Ni", "2a", 0.6758, 0, 0.3512], ["Pt", "2a", 0.4003, 0, 0.2949], ["Pt", "2a", 0.716, 0, 0.9388]], "relaxed_in": "r²SCAN", "before_relaxation": {"source": "a calculated one from the Alexandria database", "space_group": "Cm", "cell": {"a": 9.6, "b": 2.674, "c": 6.188, "beta": 104.88}, "sites": [["Ni", "2a", 0, 0, 0], ["Ni", "2a", 0.0567, 0, 0.6116], ["Ni", "2a", 0.3395, 0, 0.6715], ["Ni", "2a", 0.6703, 0, 0.347], ["Pt", "2a", 0.3948, 0, 0.289], ["Pt", "2a", 0.7164, 0, 0.9335]]}}, "values": {"formation_energy_eV_per_atom": -0.022, "energy_above_hull_meV_per_atom": 82, "cohesive_energy_eV_per_atom": 5.02, "band_gap_eV": 0.0, "states_at_fermi_level_per_eV_per_atom": 0.88, "unenhanced_sommerfeld_coefficient_mJ_per_K2_per_mol_of_atoms": 2.09, "density_g_per_cm3": 13.82, "volume_Å3_per_atom": 12.51, "magnetic_order": "ferromagnetic", "kind_of_order_is_decided_in_this_method": true, "net_moment_μB_per_formula_unit": 1.99, "formation_energy_with_spin_orbit_eV_per_atom": -0.019, "band_gap_with_spin_orbit_eV": 0.0, "states_at_fermi_level_with_spin_orbit_per_eV_per_atom": 0.96, "dimensions_of_bonding": 3, "is_polar": true, "nearest_neighbours_Å": {"Ni–Pt": 2.53}, "neighbours": {"Ni1": "5 Pt (2 at 2.55 and 3 at 2.62 Å) and 7 Ni at 2.55 to 2.71 Å [anticuboctahedron]", "Ni2": "4 Pt (2 at 2.53 and 2 at 2.54 Å) and 8 Ni at 2.55 to 2.66 Å [anticuboctahedron]", "Ni3": "3 Pt (1 at 2.53 and 2 at 2.61 Å) and 9 Ni at 2.55 to 2.66 Å [anticuboctahedron]", "Ni4": "4 Pt (1 at 2.55, 2 at 2.61 and 1 at 2.66 Å) and 8 Ni at 2.55 to 2.71 Å [anticuboctahedron]", "Pt1": "8 Ni at 2.53 to 2.62 Å and 4 Pt (2 at 2.66 and 2 at 2.77 Å) [anticuboctahedron]", "Pt2": "8 Ni at 2.53 to 2.66 Å and 4 Pt (2 at 2.66 and 2 at 2.77 Å) [anticuboctahedron]"}, "lowest_mixture_of_other_formulas": [{"formula": "Ni3Pt", "space_group": "Pm-3m", "share_of_atoms": 0.667, "formation_energy_eV_per_atom": -0.09, "structure_is_from": "the Materials Project"}, {"formula": "NiPt", "space_group": "P4/mmm", "share_of_atoms": 0.333, "formation_energy_eV_per_atom": -0.132, "structure_is_from": "the Materials Project"}], "energy_above_that_mixture_meV_per_atom": 82}, "notes_on_the_results": {"notes": ["Another structure of this formula, one from Alexandria in space group Cmcm, lies 75 meV per atom below the crystal. That structure has a formation energy of −0.097 eV per atom and 12.3 Å³ per atom, and is listed with 6 atoms in its primitive cell. On its own mesh of k-points, that structure's gap is zero in r²SCAN."]}, "run_times": {"relaxation_and_ground_state": ["The learned potential PET-OMat, first guess at the structure, which DFT may not use (6 atoms): 12 s on 4 vCPUs (AMD EPYC).", "r²SCAN single point, 2 runs (6 atoms): 28 s (750 k-points, light settings) and 32 s (120 k-points, spin-polarised) on 4 vCPUs (Intel Xeon).", "r²SCAN single point, 35 runs (spin-polarised): from 8 s (6 atoms, 750 k-points, light settings) to 2.1 min (12 atoms, 384 k-points, light settings) on 16 vCPUs, summing to 28 min.", "r²SCAN relaxation, 5 runs (spin-polarised): from 25 s (12 atoms, 240 k-points, 7 steps) to 2.9 min (12 atoms, 576 k-points, 10 steps) on 16 vCPUs, summing to 6.8 min.", "r²SCAN single point, 2 runs (6 atoms, 750 k-points, spin-polarised, light settings): 78 s to 4.8 min each on 16 vCPUs (Intel Xeon).", "r²SCAN single point with band energies, 2 runs (6 atoms, 1,152 k-points, spin-polarised): 56 s (bands at 436 k-points) and 69 s (bands at 437 k-points) on 16 vCPUs (Intel Xeon).", "r²SCAN single point with density of states (6 atoms, 270 k-points, 2,160-point k-mesh for the density of states, spin-polarised): 36 s on 16 vCPUs (Intel Xeon).", "r²SCAN+SOC single point with density of states (6 atoms, 270 k-points, 2,160-point k-mesh for the density of states): 2.3 min on 16 vCPUs (AMD EPYC).", "Together these used 12 vCPU-hours."]}}